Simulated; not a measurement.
{"formula": "RuIrO4", "space_group": "Cmmm", "property": "plasma frequency and Fermi velocity", "method": {"name": "r²SCAN", "program": "The DFT code and BoltzTraP2 26.3.1", "known_error": "In our tests on 28 metals, its plasma frequencies missed the measured ones by 13% in the median and were mostly too high, most of all in the magnets Fe and FeSn, at 1.7 and 2.6 times the measured."}, "notes": ["BoltzTraP2 interpolated the bands from 476 irreducible k-points. The sums over the Fermi surface are at 300 K, without spin–orbit coupling. The plasma frequency is Drude's, unscreened. All electrons are taken to have one mean free path λ, which isn't calculated. Correlations that make electrons heavier are left out.", "These are the figures of the magnetic order that is given, and can change much with that order.", "The remaining notes are on the crystal's structure and ground state.", "Without a U, r²SCAN can turn an insulating oxide or halide with moments into a metal.", "The magnetic orders were compared without spin–orbit coupling, which is strong on Ru, and can change which is lowest.", "r²SCAN can give a metal moments that are too large, or that the real one lacks, and can choose the wrong order."], "values": {"plasma_frequency_eV": 2.47, "rms_fermi_velocity_1e5_m_per_s": 2.68, "resistivity_times_mean_free_path_1e-16_ohm_m2": 23.7, "lowest_plasma_frequency_eV": 1.95, "highest_plasma_frequency_eV": 3.2, "resistivity_times_mean_free_path_along_best_axis_1e-16_ohm_m2": 16.7, "resistivity_times_mean_free_path_along_worst_axis_1e-16_ohm_m2": 31.1}, "structure": {"cell": {"a": 6.344, "b": 6.348, "c": 3.137}, "sites": [["Ru", "2a", 0, 0, 0], ["Ir", "2c", 0.5, 0, 0.5], ["O", "4g", 0.307, 0, 0], ["O", "4j", 0, 0.1919, 0.5]], "relaxed_in": "r²SCAN", "starting_structure": "a calculated one from the Open Quantum Materials Database"}, "ground_state": {"method": "r²SCAN", "program": "dft", "energy_above_hull_meV_per_atom": 0, "magnetic_order": "antiferromagnetic"}, "notes_on_the_results": {"notes": ["The plasma frequency is 3.20 eV along a, 2.08 along b and 1.95 along c, with a root mean square of 2.47.", "The resistivity times λ is 16.7 × 10⁻¹⁶ Ω m² along a, 28.8 along c and 31.1 along b, with a harmonic mean of 23.7.", "The remaining notes are on the crystal's structure and ground state.", "The crystal's relaxation began in space group P2/m with 6 atoms in the primitive cell, and ended within 0.03 Å of the higher symmetry of space group Cmmm."]}, "run_times": {"this_property": ["r²SCAN single point with band energies, 3 runs (12 atoms, 672 k-points, spin-polarised): from 19 s (bands at 320 k-points) to 28 s (bands at 476 k-points) on 16 vCPUs (AMD EPYC), summing to 70 s.", "BoltzTraP2, band interpolation and Boltzmann transport, 2 runs (12 atoms, 12 bands): 4 s (167 irreducible k-points) and 5 s (476 irreducible k-points) on 4 vCPUs (Intel Xeon).", "Together these used 19 vCPU-minutes."]}}